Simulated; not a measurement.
{"formula": "Fe1.5Ga0.5O3", "space_group": "R-3c", "property": "random alloy", "of": {"alloy": "(Fe1-xGax)2O3", "x": 0.25}, "method": {"name": "r²SCAN+U (U = 2.5 eV on Fe) on a special quasirandom cell of 60 atoms, at 0 K and without the entropy of mixing; the gap is HSE06's without spin–orbit coupling, from that cell's highest filled level to its lowest empty one", "program": "The DFT code, and icet 4.0 for the arrangement", "known_error": "In our tests on 44 magnetic insulators of 3d metals, HSE06 missed the measured gap, mostly an edge of absorption, by 0.7 eV on average, and was usually too wide."}, "notes": ["The gap is that of one small arrangement, whose outermost levels may lie on a few atoms, so it can differ in a larger cell.", "r²SCAN+U can choose the wrong magnetic order for an end member, or give one to a crystal that really has none.", "The distances are means over each shared site's 6 nearest atoms.", "The formation energy is relative to Fe's fitted energy, α-Ga and O₂'s fitted energy."], "structure": {"cell": {"a": 5.04, "c": 13.695}, "sites": [[{"Fe": 0.75, "Ga": 0.25}, "12c", 0, 0, 0.1449], ["O", "18e", 0.3047, 0, 0.25]], "relaxed_in": "r²SCAN+U", "starting_structure": "one between the relaxed Fe2O3 and Ga2O3, both begun in the structure of Fe2O3, which is a measured one from the Crystallography Open Database"}, "values": {"band_gap_eV": 3.47, "mixing_energy_meV_per_atom": 14.7, "interaction_parameter_eV_per_shared_site": 0.196, "formation_energy_eV_per_atom": -1.802, "net_spin_moment_μB_per_atom": 0.0, "mean_sizes_of_spin_moments_in_atomic_spheres_μB": {"Fe": 3.9, "O": 0.06}, "density_g_per_cm3": 5.51, "volume_Å3_per_atom": 10.04, "volume_above_vegards_law_percent": 0.3, "mean_nearest_neighbour_distances_Å": {"Fe–O": 2.03, "Ga–O": 2.01}}, "ground_state": {"method": "r²SCAN+U", "program": "dft", "energy_above_hull_meV_per_atom": 19}, "notes_on_the_results": {"notes": ["Among measured and predicted phases the hull is of Fe2O3 (R-3c) and Ga2O3 (C2/m), and lies 4 meV per atom below the end members in this structure, from which the mixing energy is taken.", "The cell's spins were started in the antiferromagnetic order that was found for Fe2O3. No other start was tried, so a lower state may exist, and a real alloy's spins may be disordered. The mixing energy is taken from each end member's own lowest state, which for Ga2O3 has no moments.", "The search for the arrangement kept half of the Ga atoms on the sites of each direction of spin, as a random alloy has them on average.", "The structure is the supercell's average, in Fe2O3's symmetry, and the atoms lie up to 0.04 Å from its sites. A learned potential took the relaxation's first steps, and DFT finished it."]}, "run_times": {"this_property": ["r²SCAN+U single point, 18 runs: from 4 s (10 atoms, 108 k-points, spin-polarised, light settings) to 15 s (10 atoms, 432 k-points, spin-polarised) on 4 vCPUs, summing to 2.4 min.", "r²SCAN+U single point (60 atoms, 80 k-points, spin-polarised): 7.7 min on 16 vCPUs (Intel Xeon).", "r²SCAN+U relaxation (10 atoms, 108 k-points, spin-polarised, 5 steps): 8 s on 4 vCPUs (Intel Xeon 6975P-C).", "r²SCAN+U relaxation, 2 runs (spin-polarised): 4 s (10 atoms, 108 k-points, 6 steps) and 3.5 min (60 atoms, 3×3×3 k-mesh, 5 steps) on 16 vCPUs.", "r²SCAN+U single point with band energies, 3 runs (10 atoms, 432 k-points, spin-polarised): from 12 s (bands at 61 k-points) to 25 s (bands at 94 k-points) on 4 vCPUs, summing to 59 s.", "r²SCAN+U single point with band energies, 2 runs (60 atoms, 80 k-points, spin-polarised): 6.7 min (bands at 97 k-points) and 6.8 min (bands at 110 k-points) on 16 vCPUs (Intel Xeon).", "The learned potential PET-MAD, first guess at the structure, which DFT may not use (10 atoms): 11 s on 4 vCPUs (AMD EPYC).", "r²SCAN single point, 2 runs (10 atoms): 6 s (98 k-points, spin-polarised) and 7 s (432 k-points) on 4 vCPUs (AMD EPYC).", "r²SCAN relaxation (10 atoms, 98 k-points, 5 steps): 6 s on 4 vCPUs (AMD EPYC).", "r²SCAN single point with band energies, 2 runs (10 atoms, 432 k-points): 9 s (bands at 24 k-points) and 13 s (bands at 91 k-points) on 4 vCPUs (AMD EPYC).", "The learned potential PET-OMat, relaxations of the shaken end members, with the choice of their supercell (60 atoms): 22 s on 4 vCPUs (AMD EPYC).", "icet and the learned potential PET-OMat, search for a special quasirandom structure, and its relaxation to start DFT from, 2 runs (60 atoms): 25 to 32 s each on 4 vCPUs (AMD EPYC).", "HSE06 single point with band energies (60 atoms, 12 k-points, bands at 5 k-points, spin-polarised): 3.5 min on 32 vCPUs (Intel Xeon).", "Together these used 8.9 vCPU-hours.", "Its runs, timed or not, include those on its pure end members."]}}